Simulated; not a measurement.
{"formula": "C7H7NO6Sr", "space_group": "P-1", "property": "electric field gradients and quadrupole couplings", "method": {"name": "r²SCAN+rVV10", "program": "dft", "known_error": "In our tests on 74 crystals, 83 quadrupole couplings of various elements lay typically 10% from the measured ones, and within 25% four times in five, though small ones can be far off."}, "notes": ["The gradients are for atoms at rest. Vzz is the tensor's principal value of largest size. A coupling is the size of eQVzz/h, for the isotope's tabulated quadrupole moment Q (Stone, IAEA, INDC(NDS)-0833, 2021). A site's number counts its element's sites in the structure's order.", "Our tests had no ²H, and no ¹⁴N in a molecule. Where water or a CH₃, NH₃ or NH₄ group turns, a measured coupling is an average, and can be far smaller.", "The remaining notes are on the crystal's structure and ground state.", "The gap in r²SCAN+rVV10 is typically 20 to 30% too narrow, by our tests."], "caution": "Some of these results are doubtful; see the notes after them.", "structure": {"cell": {"a": 7.656, "b": 7.966, "c": 8.036, "alpha": 88.43, "beta": 71.37, "gamma": 72.68}, "sites": [["Sr", "2i", 0.1929, 0.151, 0.369], ["C", "2i", 0.1304, 0.872, 0.1738], ["C", "2i", 0.1762, 0.6948, 0.0844], ["C", "2i", 0.1825, 0.6757, 0.9114], ["C", "2i", 0.2108, 0.4854, 0.6554], ["C", "2i", 0.211, 0.5436, 0.1752], ["C", "2i", 0.2239, 0.5077, 0.8353], ["C", "2i", 0.2608, 0.3639, 0.9358], ["O", "2i", 0.0275, 0.9023, 0.3335], ["O", "2i", 0.1325, 0.6229, 0.5915], ["O", "2i", 0.201, 0.9846, 0.0864], ["O", "2i", 0.2743, 0.3331, 0.5788], ["O", "2i", 0.3518, 0.8509, 0.4703], ["O", "2i", 0.4445, 0.9351, 0.7574], ["N", "2i", 0.2533, 0.3809, 0.1033], ["H", "2i", 0.1478, 0.7902, 0.8385], ["H", "2i", 0.2021, 0.5553, 0.3124], ["H", "2i", 0.2924, 0.2313, 0.8803], ["H", "2i", 0.2794, 0.7664, 0.5071], ["H", "2i", 0.3558, 0.9411, 0.8785], ["H", "2i", 0.3782, 0.9192, 0.6766], ["H", "2i", 0.4899, 0.7836, 0.4284]], "relaxed_in": "r²SCAN+rVV10", "starting_structure": "a measured one from the Crystallography Open Database"}, "values": {"sites": {"Sr": {"Vzz_1e21_V_per_m2": -3.07, "asymmetry": 0.68, "isotope": "87Sr", "quadrupole_coupling_size_MHz": 22.6, "highest_NQR_line_MHz": 3.63}, "C1": {"Vzz_1e21_V_per_m2": 3.7, "asymmetry": 0.24}, "C2": {"Vzz_1e21_V_per_m2": 2.56, "asymmetry": 0.33}, "C3": {"Vzz_1e21_V_per_m2": 4.2, "asymmetry": 0.01}, "C4": {"Vzz_1e21_V_per_m2": 3.84, "asymmetry": 0.27}, "C5": {"Vzz_1e21_V_per_m2": 3.61, "asymmetry": 0.61}, "C6": {"Vzz_1e21_V_per_m2": 2.41, "asymmetry": 0.42}, "C7": {"Vzz_1e21_V_per_m2": 3.7, "asymmetry": 0.62}, "O1": {"Vzz_1e21_V_per_m2": -12.7, "asymmetry": 0.56, "isotope": "17O", "quadrupole_coupling_size_MHz": 7.83, "highest_NQR_line_MHz": 2.23}, "O2": {"Vzz_1e21_V_per_m2": -13.5, "asymmetry": 0.52, "isotope": "17O", "quadrupole_coupling_size_MHz": 8.36, "highest_NQR_line_MHz": 2.39}, "O3": {"Vzz_1e21_V_per_m2": -12.0, "asymmetry": 0.59, "isotope": "17O", "quadrupole_coupling_size_MHz": 7.44, "highest_NQR_line_MHz": 2.11}, "O4": {"Vzz_1e21_V_per_m2": -13.2, "asymmetry": 0.5, "isotope": "17O", "quadrupole_coupling_size_MHz": 8.15, "highest_NQR_line_MHz": 2.34}, "O5": {"Vzz_1e21_V_per_m2": -12.8, "asymmetry": 0.86, "isotope": "17O", "quadrupole_coupling_size_MHz": 7.91, "highest_NQR_line_MHz": 2.14}, "O6": {"Vzz_1e21_V_per_m2": -13.3, "asymmetry": 0.84, "isotope": "17O", "quadrupole_coupling_size_MHz": 8.26, "highest_NQR_line_MHz": 2.24}, "N": {"Vzz_1e21_V_per_m2": -9.16, "asymmetry": 0.27, "Vzz_axis": "at 59° to its shortest bond (to C)", "isotope": "14N", "quadrupole_coupling_size_MHz": 4.53, "highest_NQR_line_MHz": 3.7}, "H1": {"Vzz_1e21_V_per_m2": 2.84, "asymmetry": 0.03, "isotope": "2H", "quadrupole_coupling_size_MHz": 0.196, "highest_NQR_line_MHz": 0.149}, "H2": {"Vzz_1e21_V_per_m2": 2.57, "asymmetry": 0.08, "isotope": "2H", "quadrupole_coupling_size_MHz": 0.178, "highest_NQR_line_MHz": 0.137}, "H3": {"Vzz_1e21_V_per_m2": 2.7, "asymmetry": 0.06, "isotope": "2H", "quadrupole_coupling_size_MHz": 0.187, "highest_NQR_line_MHz": 0.143}, "H4": {"Vzz_1e21_V_per_m2": 3.59, "asymmetry": 0.12, "isotope": "2H", "quadrupole_coupling_size_MHz": 0.248, "highest_NQR_line_MHz": 0.194}, "H5": {"Vzz_1e21_V_per_m2": 3.14, "asymmetry": 0.13, "isotope": "2H", "quadrupole_coupling_size_MHz": 0.217, "highest_NQR_line_MHz": 0.17}, "H6": {"Vzz_1e21_V_per_m2": 3.68, "asymmetry": 0.13, "isotope": "2H", "quadrupole_coupling_size_MHz": 0.255, "highest_NQR_line_MHz": 0.199}, "H7": {"Vzz_1e21_V_per_m2": 3.37, "asymmetry": 0.12, "isotope": "2H", "quadrupole_coupling_size_MHz": 0.233, "highest_NQR_line_MHz": 0.181}}}, "ground_state": {"method": "r²SCAN+rVV10", "program": "dft", "energy_above_hull_meV_per_atom": 145, "magnetic_order": "none"}, "notes_on_the_results": {"notes": ["By Löwdin's projections, N's p orbital along the axis of Vzz holds 1.58 electrons, and the two across it 1.15 each on average. These counts move charge from anions to cations, so they compare only between sites with like neighbours, and to about 0.03 electron. In our tests such counts followed large changes of a gradient, but not always those of about 10%.", "Where the asymmetry is near 1, Vzz's sign and axis say little."]}, "run_times": {"this_property": ["r²SCAN+rVV10 single point with electric field gradients (44 atoms, 96 k-points): 26 s on 16 vCPUs (AMD EPYC).", "r²SCAN+rVV10 single point (44 atoms, 96 k-points): 46 s on 16 vCPUs (AMD EPYC).", "Together these used 19 vCPU-minutes."]}}